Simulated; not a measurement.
{"formula": "Ba2Sr3CaMg2Si4O16", "space_group": "Pm", "property": "electric field gradients and quadrupole couplings", "method": {"name": "r²SCAN", "program": "dft", "known_error": "In our tests on 74 crystals, 83 quadrupole couplings of various elements lay typically 10% from the measured ones, and within 25% four times in five, though small ones can be far off."}, "notes": ["The gradients are for atoms at rest. Vzz is the tensor's principal value of largest size. A coupling is the size of eQVzz/h, for the isotope's tabulated quadrupole moment Q (Stone, IAEA, INDC(NDS)-0833, 2021). A site's number counts its element's sites in the structure's order.", "The remaining notes are on the crystal's structure and ground state.", "The gap in r²SCAN is typically 20 to 30% too narrow, by our tests."], "values": {"sites": {"Ba1": {"Vzz_1e21_V_per_m2": -14.3, "asymmetry": 0.05, "isotope": "137Ba", "quadrupole_coupling_size_MHz": 81.8, "highest_NQR_line_MHz": 40.9}, "Ba2": {"Vzz_1e21_V_per_m2": -13.8, "asymmetry": 0.05, "isotope": "137Ba", "quadrupole_coupling_size_MHz": 78.5, "highest_NQR_line_MHz": 39.3}, "Sr1": {"Vzz_1e21_V_per_m2": -4.25, "asymmetry": 0.05, "isotope": "87Sr", "quadrupole_coupling_size_MHz": 31.4, "highest_NQR_line_MHz": 5.23}, "Sr2": {"Vzz_1e21_V_per_m2": -5.25, "asymmetry": 0.23, "isotope": "87Sr", "quadrupole_coupling_size_MHz": 38.7, "highest_NQR_line_MHz": 6.42}, "Sr3": {"Vzz_1e21_V_per_m2": -4.34, "asymmetry": 0.06, "isotope": "87Sr", "quadrupole_coupling_size_MHz": 32.0, "highest_NQR_line_MHz": 5.33}, "Ca": {"Vzz_1e21_V_per_m2": -2.05, "asymmetry": 0.22, "isotope": "43Ca", "quadrupole_coupling_size_MHz": 2.02, "highest_NQR_line_MHz": 0.43}, "Mg1": {"Vzz_1e21_V_per_m2": -0.27, "asymmetry": 0.03, "Vzz_axis": "at 31° to its shortest bond (to O)", "isotope": "25Mg", "quadrupole_coupling_size_MHz": 1.28, "highest_NQR_line_MHz": 0.383}, "Mg2": {"Vzz_1e21_V_per_m2": -0.2, "asymmetry": 0.46, "Vzz_axis": "at 45° to its shortest bond (to O)", "isotope": "25Mg", "quadrupole_coupling_size_MHz": 0.985, "highest_NQR_line_MHz": 0.284}, "Si1": {"Vzz_1e21_V_per_m2": -2.7, "asymmetry": 0.01}, "Si2": {"Vzz_1e21_V_per_m2": -2.8, "asymmetry": 0.02}, "Si3": {"Vzz_1e21_V_per_m2": -2.13, "asymmetry": 0.02}, "Si4": {"Vzz_1e21_V_per_m2": -2.78, "asymmetry": 0.01}, "O1": {"Vzz_1e21_V_per_m2": 3.67, "asymmetry": 0.01, "isotope": "17O", "quadrupole_coupling_size_MHz": 2.27, "highest_NQR_line_MHz": 0.682}, "O2": {"Vzz_1e21_V_per_m2": 3.64, "asymmetry": 0.06, "isotope": "17O", "quadrupole_coupling_size_MHz": 2.25, "highest_NQR_line_MHz": 0.675}, "O3": {"Vzz_1e21_V_per_m2": 4.18, "asymmetry": 0.16, "isotope": "17O", "quadrupole_coupling_size_MHz": 2.58, "highest_NQR_line_MHz": 0.771}, "O4": {"Vzz_1e21_V_per_m2": 3.66, "asymmetry": 0.55, "isotope": "17O", "quadrupole_coupling_size_MHz": 2.27, "highest_NQR_line_MHz": 0.646}, "O5": {"Vzz_1e21_V_per_m2": 3.65, "asymmetry": 0.06, "isotope": "17O", "quadrupole_coupling_size_MHz": 2.26, "highest_NQR_line_MHz": 0.676}, "O6": {"Vzz_1e21_V_per_m2": 4.11, "asymmetry": 0.07, "isotope": "17O", "quadrupole_coupling_size_MHz": 2.54, "highest_NQR_line_MHz": 0.762}, "O7": {"Vzz_1e21_V_per_m2": 4.22, "asymmetry": 0.24, "isotope": "17O", "quadrupole_coupling_size_MHz": 2.61, "highest_NQR_line_MHz": 0.776}, "O8": {"Vzz_1e21_V_per_m2": 4.68, "asymmetry": 0.01, "isotope": "17O", "quadrupole_coupling_size_MHz": 2.89, "highest_NQR_line_MHz": 0.868}, "O9": {"Vzz_1e21_V_per_m2": 4.14, "asymmetry": 0.06, "isotope": "17O", "quadrupole_coupling_size_MHz": 2.56, "highest_NQR_line_MHz": 0.769}, "O10": {"Vzz_1e21_V_per_m2": 4.15, "asymmetry": 0.16, "isotope": "17O", "quadrupole_coupling_size_MHz": 2.57, "highest_NQR_line_MHz": 0.766}, "O11": {"Vzz_1e21_V_per_m2": 3.97, "asymmetry": 0.41, "isotope": "17O", "quadrupole_coupling_size_MHz": 2.46, "highest_NQR_line_MHz": 0.715}, "O12": {"Vzz_1e21_V_per_m2": 3.89, "asymmetry": 0.4, "isotope": "17O", "quadrupole_coupling_size_MHz": 2.41, "highest_NQR_line_MHz": 0.701}}}, "structure": {"cell": {"a": 6.969, "b": 5.479, "c": 9.485, "beta": 90}, "sites": [["Ba", "1a", 0, 0, 0], ["Ba", "1b", 0.0003, 0.5, 0.5001], ["Sr", "1a", 0.3411, 0, 0.668], ["Sr", "1a", 0.6612, 0, 0.3333], ["Sr", "1b", 0.341, 0.5, 0.1655], ["Ca", "1b", 0.6681, 0.5, 0.8341], ["Mg", "1a", 0.5004, 0, 0.9987], ["Mg", "1b", 0.5005, 0.5, 0.5017], ["Si", "1a", 0.23, 0, 0.3336], ["Si", "1a", 0.7723, 0, 0.669], ["Si", "1b", 0.2262, 0.5, 0.8332], ["Si", "1b", 0.7723, 0.5, 0.1644], ["O", "1a", 0.0004, 0, 0.3333], ["O", "1a", 0.0016, 0, 0.6675], ["O", "1a", 0.3249, 0, 0.1752], ["O", "1a", 0.6782, 0, 0.8271], ["O", "1b", 0.0016, 0.5, 0.1659], ["O", "1b", 0.3205, 0.5, 0.6749], ["O", "1b", 0.6776, 0.5, 0.3234], ["O", "1b", 0.9941, 0.5, 0.8336], ["O", "2c", 0.3216, 0.2628, 0.9121], ["O", "2c", 0.3242, 0.2375, 0.413], ["O", "2c", 0.6777, 0.2395, 0.5912], ["O", "2c", 0.6781, 0.2641, 0.0836]], "relaxed_in": "r²SCAN", "starting_structure": "a calculated one from the Alexandria database"}, "ground_state": {"method": "r²SCAN", "program": "dft", "energy_above_hull_meV_per_atom": 7, "magnetic_order": "none"}, "run_times": {"this_property": ["r²SCAN single point with electric field gradients (28 atoms, 120 k-points): 18 s on 16 vCPUs (AMD EPYC)."]}}